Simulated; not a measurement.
{"formula": "SrAg2SiS4", "space_group": "I222", "property": "point defect", "of": {"defect": "N on S's site"}, "method": {"name": "HSE06 supercell at one k-point, with the atoms held where r²SCAN left them after a search in PBEsol, and corrected for its size", "program": "VASP 6.6.1, with our DFT code for the band gap and the permittivities, and pydefect 0.10.1 for the correction"}, "notes": ["Charges from +1 to −1 were calculated, in a supercell of 48 atoms whose images lie 10.2 Å apart. There, at one mean-value k-point, away from Γ, VASP relaxed ten defect structures with PBEsol, and then, with r²SCAN, the best at each charge that the defect held. A relaxation stops, often at its first step in the second functional, once it is predicted to gain under 4 meV more in the first or 8 meV in the second, and that gain is counted. One that runs out of steps may have up to 50 meV left. The size correction (after Kumagai and Oba) uses a static permittivity of 10.4 to 14.7 by axis.", "Only the nearest neighbours are listed, so longer bonds may be left out.", "A shallow level's depth isn't the hybrid's own, since the model takes its mass and permittivity from the study in r²SCAN.", "The remaining notes are on the crystal's structure and ground state.", "r²SCAN puts Cu's and Ag's filled d levels too high, so such a compound's gap is typically 0.6 to 1.1 eV too narrow, and can close."], "caution": "Some of these results are doubtful; see the notes after them.", "structure": {"cell": {"a": 6.747, "b": 6.841, "c": 7.626}, "sites": [["Ag", "4i", 0, 0, 0.2966], ["Sr", "2b", 0.5, 0, 0], ["Si", "2d", 0, 0.5, 0], ["S", "8k", 0.1827, 0.3164, 0.8422]], "relaxed_in": "r²SCAN", "starting_structure": "a calculated one, made by putting other elements into a structure from the Materials Project or the Crystallography Open Database and relaxing it with the learned potential PET-OMat"}, "values": {"host_band_gap_eV": 1.71, "stable_charges": [0, -1], "transition_levels": [{"charges": "0/-1", "above_valence_band_eV": 0.04, "below_conduction_band_eV": 1.67, "kind": "shallow acceptor"}]}, "ground_state": {"method": "r²SCAN", "program": "our DFT code", "energy_above_hull_meV_per_atom": 0, "magnetic_order": "none"}, "notes_on_the_results": {"notes": ["VASP then ran HSE06 on two of the defect's structures and on the perfect cell, with the atoms held. Those are the states that were stable in r²SCAN or might become so, and the hybrid hasn't tested any other charge. The valence-band top is the perfect cell's highest level, moved by r²SCAN's step from its k-point to the true top, and the gap of 1.7 eV is HSE06's by our DFT code.", "As the Fermi level rises through the gap, the defect's charge goes from 0 to −1. (0/−1) is shallow: no deeper state of its hole was found, and a hydrogen-like model with a calculated band mass of 0.43 free-electron masses binds it by roughly 0.04 eV. No positive state was found to be stable in the gap.", "Counting from the valence-band top, the study from r²SCAN's energies, in the same gap, has (0/−1) shallow, about 0.04 eV from the valence-band top by a hydrogen-like model.", "At a charge of −1, it has 1 Si at 1.67 Å and 2 Ag at 2.13 to 2.20 Å, where S had 1 Si at 2.13 Å and 2 Ag at 2.51 to 2.71 Å, and lies 0.6 Å off the site, and one Ag atom has moved 1.0 Å towards the defect's site.", "In HSE06 some of the charge is in a band at a charge of 0, so that state is left out.", "These further numbers aren't settled. A state at a charge of 0 isn't counted, since some of the charge is in a band. If it is counted, then by HSE06's own states, at 0 and −1, (0/−1) lies 0.18 eV inside the valence band. The energy of so spread a hole depends on the cell. At its one k-point, the perfect crystal's highest filled level lies 0.37 eV below the valence-band top, and the hole gains up to 0.12 eV by exchange with itself."], "on_the_method": {"known_error": "Only two deep acceptors' levels were checked, which were 0.06 and 0.13 eV deeper than measured."}}, "run_times": {"this_property": ["Our DFT code, r²SCAN single point (8 atoms, 4×4×4 k-mesh): 5 s on 4 vCPUs (AMD EPYC).", "Our DFT code, HSE06 single point (8 atoms, 96 k-points): 4.3 min on 16 vCPUs (AMD EPYC).", "Our DFT code, r²SCAN single point with band energies (8 atoms, 108 k-points, bands at 4 k-points): 11 s on 4 vCPUs (AMD EPYC).", "Our DFT code, r²SCAN DFPT Γ-point phonons, permittivity and Born charges with their ground state (8 atoms, 96 k-points, further k-points of its own for the field's response): 96 s on 4 vCPUs (Intel Xeon Platinum 8488C).", "pydefect, finite-size charge corrections, 9 runs: 2 to 3 s each on 4 vCPUs (AMD EPYC), summing to 20 s.", "Its runs, timed or not, include those on the perfect crystal, and the semilocal search for the defect's structures."]}}